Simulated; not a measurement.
{"formula": "La4PSe3", "space_group": "I4/mmm", "property": "orbital make-up of the electronic states", "method": {"name": "r²SCAN+rVV10, with Löwdin's projections of the states", "program": "our DFT code", "known_error": "In our tests on 61 crystals, our DFT code and VASP agreed within 0.05 eV on a centre and 1 point on a share nine times in ten, but another choice of orbitals often changes a share by 10 to 60% of itself, and typically moves a centre by 0.1 eV, or by 0.3 for an early metal's d and 0.7 for a metal's p."}, "notes": ["Our DFT code projects the states on free atoms' orbitals, made orthogonal by Löwdin's method, and our own script averages over energy, so counts and shares are approximate.", "A shell's centre is the mean energy of the middle 80% of its filled states, over all its element's atoms, and its marks are the means around their 10% and 90% points. Its count includes its share of the bonds, so a formally empty shell has one too.", "Energies are from the Fermi level, and states are counted down to −12 eV, or −17 for La 5d, P 3p and Se 4p. A shell may have gaps between its marks, so its centre is a mean and needn't be a level. Weight in a distant band can pull a mark far out, and the centre too.", "Densities of states are of both spins, and are converged to about 5%, except beside narrow peaks and in dips. Those at the Fermi level are averaged over about 0.1 eV, so beside a steep edge they take in its tail.", "The rest of the states lies in shells that aren't named, such as most elements' outer s, or in no orbital, as between the atoms. Most metals' empty p shells aren't projected on, so their neighbours' counts and shares take in part of that weight.", "The d shell of La is wide enough to take in part of the neighbours' states, so its weight in the filled states and at the Fermi level can be too high.", "The f shell of La is empty in the free atom, so its count is mixed in from other states, and its weight in the filled states and at the Fermi level depends much on the projection.", "These states are calculated without spin–orbit coupling, which would split Se 4p."], "structure": {"cell": {"a": 6.069, "c": 12.139}, "sites": [["La", "4c", 0, 0.5, 0], ["La", "4e", 0, 0, 0.2412], ["P", "2a", 0, 0, 0], ["Se", "2b", 0, 0, 0.5], ["Se", "4d", 0, 0.5, 0.25]], "relaxed_in": "r²SCAN+rVV10", "starting_structure": "a calculated one, made by putting other elements into a structure from the Materials Project or the Crystallography Open Database and relaxing it with the learned potential PET-OMat"}, "values": {"filled_shells": {"La 5d": {"electrons_per_atom": 2.1, "centre_eV": null, "lower_mark_eV": null, "upper_mark_eV": -0.3}, "La 4f": {"electrons_per_atom": 0.2, "centre_eV": -2.37, "lower_mark_eV": -4.6, "upper_mark_eV": -0.1}, "P 3p": {"electrons_per_atom": 3.8, "centre_eV": -2.79, "lower_mark_eV": -3.5, "upper_mark_eV": -2.3}, "Se 4p": {"electrons_per_atom": 4.4, "centre_eV": -4.38, "lower_mark_eV": -5.2, "upper_mark_eV": -3.7}}, "states_at_the_fermi_level_per_eV_per_atom": 0.48, "mean_states_per_eV_per_atom_in_ranges_from_the_fermi_level": {"−1.5 to 0 eV": 0.25, "−0.3 to 0 eV": 0.42, "0 to 0.3 eV": 0.57, "0 to 1.5 eV": 0.98}, "shares_at_the_fermi_level_percent": {"La 5d": 72, "La 4f": 16, "Se 4p": 4, "P 3p": 2, "the rest": 5}, "states_at_the_fermi_level_per_eV_per_atom_of_its_element": {"La 5d": 0.69, "La 4f": 0.15, "P 3p": 0.087, "Se 4p": 0.055}}, "ground_state": {"method": "r²SCAN+rVV10", "program": "our DFT code", "energy_above_hull_meV_per_atom": 11, "magnetic_order": "none"}, "notes_on_the_results": {"notes": ["Part of La 5d lies far down, among the s bands, which pull its lower mark down to −9.0 eV, and can pull its centre too, which comes out at −3.26 eV, so neither is given as a value.", "Within 1.5 eV of the Fermi level the density of states, per eV and atom and averaged over about 0.1 eV, is highest (3.64) at the upper end of that range. Within 1.5 eV of the Fermi level it is lowest (0.042) at the lower end of that range.", "The remaining notes are on the crystal's structure and ground state.", "Another structure of this formula, one from OQMD in space group Cmmm, lies 9 meV per atom below the crystal."]}, "run_times": {"this_property": ["Our DFT code, r²SCAN+rVV10 single point with density of states (8 atoms, 7×7×7 k-mesh, 12×12×12 k-mesh for the density of states): 21 s on 16 vCPUs (AMD EPYC)."]}}